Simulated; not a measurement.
{"formula": "Rb2Hg3S4", "space_group": "Ibam", "property": "point defect", "of": {"defect": "S on Hg's site", "site_is_one_of": [["Hg", "4a", 0, 0, 0.25], ["Hg", "8g", 0, 0.3435, 0.25]]}, "method": {"name": "HSE06 supercell at one k-point, with the atoms held where r²SCAN+rVV10 left them after a search in PBEsol, and corrected for its size", "program": "VASP 6.6.1, with our DFT code for the band gap and the permittivities, and pydefect 0.10.1 for the correction"}, "notes": ["Charges from +4 to 0 were calculated, in a supercell of 54 atoms whose images lie 11.3 Å apart. There, at one mean-value k-point, away from Γ, VASP relaxed 17 defect structures with PBEsol, and then, with r²SCAN+rVV10, the best at each charge that the defect held. A relaxation stops, often at its first step in the second functional, once it is predicted to gain under 4 meV more in the first or 8 meV in the second, and that gain is counted. One that runs out of steps may have up to 50 meV left. The size correction (after Kumagai and Oba) uses a static permittivity of 9 to 28 by axis.", "VASP then ran HSE06 on three of the defect's structures and on the perfect cell, with the atoms held. Those are the states that were stable in r²SCAN or might become so, and the hybrid hasn't tested any other charge. The valence-band top is the perfect cell's highest level, moved by r²SCAN's step from its k-point to the true top, and the gap of 2.7 eV is HSE06's by our DFT code. These values leave out spin–orbit coupling, which hardly changes the ground state's gap.", "Only the nearest neighbours are listed, so longer bonds may be left out.", "The remaining notes are on the crystal's structure and ground state.", "The gap in r²SCAN+rVV10 is typically 20 to 30% too narrow, by our tests."], "caution": "Some of these results are doubtful; see the notes after them.", "structure": {"cell": {"a": 6.2, "b": 11.28, "c": 14.029}, "sites": [["Rb", "8j", 0.2379, 0.3797, 0], ["Hg", "4a", 0, 0, 0.25], ["Hg", "8g", 0, 0.3435, 0.25], ["S", "16k", 0.2256, 0.1316, 0.1354]], "relaxed_in": "r²SCAN+rVV10", "starting_structure": "a calculated one from the Open Quantum Materials Database"}, "values": {"host_band_gap_eV": 2.73, "stable_charges": [2, 1, 0], "further_charges_may_be_stable": true, "transition_levels": [{"charges": "+2/+1", "above_valence_band_eV": 0.83, "below_conduction_band_eV": 1.89}, {"charges": "+1/0", "above_valence_band_eV": 1.02, "below_conduction_band_eV": 1.71}]}, "ground_state": {"method": "r²SCAN+rVV10", "program": "our DFT code", "energy_above_hull_meV_per_atom": 0, "magnetic_order": "none"}, "notes_on_the_results": {"notes": ["From another starting structure this defect rearranged the whole cell, so a lower form exists, its energies are upper limits, and its levels may be wrong.", "As the Fermi level rises through the gap, the defect's charge goes from +2 to +1, then 0. (+2/+1) lies 0.83 eV above the valence-band top and 1.89 eV below the conduction-band bottom. (+1/0) lies 1.02 eV above the valence-band top and 1.71 eV below the conduction-band bottom. No negative state was found to be stable in the gap.", "Counting from the valence-band top, the study from r²SCAN+rVV10's energies, in the same gap, has (+2/+1) at 0.68 eV; (+1/0) at 1.06 eV.", "At a charge of +2, it has 3 S at 2.00 to 2.22 Å, where Hg had 2 S at 2.36 Å, and lies 1.0 Å off the site, and one S atom has moved 0.8 Å towards the defect's site. At a charge of +1, with one unpaired electron and 80% of the atoms' spin on three S, it has 2 S at 2.00 Å, where Hg had 2 S at 2.36 Å, and lies 0.8 Å off the site, and one S atom has moved 0.8 Å towards the defect's site. At a charge of 0, it has 2 S at 2.07 Å, where Hg had 2 S at 2.36 Å, and lies 0.5 Å off the site, and 2 S atoms have moved 0.7 Å off their sites.", "It didn't settle on every site, so a lower one may have been missed. No run was made at a negative charge, since the search stops where PBEsol shows no level of the defect's own for more electrons, so such a state isn't ruled out.", "The charge +1 is stable by only 0.10 eV, which is within this method's error, so it may not be stable at all. HSE06 often makes so wide a gap too narrow, by a few tenths of an eV or, in the widest, by over 2 eV, so levels may lie further from one edge or both than is given, and one just inside the true gap may be missed."], "on_the_method": {"known_error": "This sort of defect wasn't checked systematically, but donors' levels deeper than 0.1 eV were 0.3 eV from measured ones on average, and anion vacancies' 0.5 eV."}}, "run_times": {"this_property": ["Our DFT code, r²SCAN single point, 2 runs (18 atoms): 13 s (24 k-points) and 29 s (80 k-points) on 4 vCPUs (Intel Xeon).", "Our DFT code, r²SCAN single point with band energies, 2 runs (18 atoms, 24 k-points): 11 s (bands at 33 k-points) and 16 s (bands at 59 k-points) on 16 vCPUs (Intel Xeon).", "Our DFT code, r²SCAN single point with band energies (18 atoms, 45 k-points, bands at 4 k-points): 19 s on 4 vCPUs (Intel Xeon).", "Our DFT code, HSE06 single point with band energies (18 atoms, 24 k-points, bands at 2 k-points): 3.3 min on 16 vCPUs (Intel Xeon).", "Our DFT code, r²SCAN DFPT Γ-point phonons, permittivity and Born charges with their ground state (18 atoms, 45 k-points, further k-points of its own for the field's response): 2.4 min on 16 vCPUs (Intel Xeon).", "pydefect, finite-size charge corrections, 17 runs: 2 to 3 s each on 4 vCPUs (AMD EPYC), summing to 39 s.", "Its runs, timed or not, include those on the perfect crystal, and the semilocal search for the defect's structures."]}}